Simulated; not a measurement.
{"formula": "Y2Pd4CuSb3", "space_group": "P-4m2", "property": "Mössbauer parameters", "of": {"nucleus": "121Sb"}, "method": {"name": "r²SCAN", "program": "dft", "known_error": "In our tests its isomer shifts missed 16 measured ones by 0.5 mm/s on average, and its quadrupole couplings missed 83 measured ones of various elements, three of them Sb's, by 10% in the median."}, "notes": ["The parameters are for atoms at rest. Velocities are for the γ ray of 37.13 keV. The coupling is eQVzz, for the ground level's tabulated quadrupole moment Q of −543 mb (Stone, IAEA, INDC(NDS)-0833, 2021). A site's number counts its element's sites in the structure's order.", "The isomer shift is against InSb, from the density at the nucleus by a straight line that is fitted to the measured shifts of 16 sites. In our tests that line put InSb itself at +0.47 mm/s, and not at zero. How well it ranks similar crystals hasn't been tested.", "Spin–orbit coupling is left out, which can move the gradients at and beside Sb. In our tests it moved some heavy elements' by next to nothing, and Bi's in Bi₂Se₃ by over half."], "caution": "Some of these results are doubtful; see the notes after them.", "values": {"sites": {"Sb1": {"isomer_shift_mm_per_s": 1.93, "quadrupole_coupling_mm_per_s": 0.17}, "Sb2": {"isomer_shift_mm_per_s": 2.3, "quadrupole_coupling_mm_per_s": 1.5, "Vzz_1e21_V_per_m2": -3.41, "asymmetry": 0.2, "Vzz_axis": "at right angles to c"}}, "mean_isomer_shift_mm_per_s": 2.18}, "structure": {"cell": {"a": 4.333, "c": 10.915}, "sites": [["Y", "2g", 0, 0.5, 0.2519], ["Pd", "1a", 0, 0, 0], ["Pd", "1b", 0.5, 0.5, 0], ["Pd", "2g", 0, 0.5, 0.6286], ["Cu", "1c", 0.5, 0.5, 0.5], ["Sb", "1d", 0, 0, 0.5], ["Sb", "2g", 0, 0.5, 0.86]], "relaxed_in": "r²SCAN", "starting_structure": "a guess, made by putting other elements into a known structure and scaling its cell"}, "ground_state": {"method": "r²SCAN", "program": "dft", "energy_above_hull_meV_per_atom": 124, "magnetic_order": "none"}, "notes_on_the_results": {"notes": ["At Sb1, a coarser mesh of k-points changes the quadrupole coupling by 0.05 mm/s.", "So its gradient, in 10²¹ V/m², isn't given as a value: Vzz = −0.39 along c and η = 0.", "By Löwdin's projections, Sb1's valence shell holds 1.54 s and 3.75 p electrons, of which the p orbital along the axis of Vzz holds 1.22 electrons, and the two across it 1.26 each on average; Sb2's valence shell holds 1.50 s and 3.70 p electrons, of which the p orbital along the axis of Vzz holds 1.28 electrons, and the two across it 1.21 each on average. These counts move charge from anions to cations, so they compare only between sites with like neighbours, and to about 0.03 electron. In our tests an imbalance of under 0.2 electron followed the gradient poorly. In a few test crystals an s electron was worth about −19 mm/s of shift, and a p electron +1."]}, "run_times": {"this_property": ["r²SCAN single point with electric field gradients, 2 runs (10 atoms): 15 s (968 k-points) and 33 s (1,960 k-points) on 16 vCPUs (AMD EPYC).", "r²SCAN single point (10 atoms, 432 k-points): 65 s on 4 vCPUs (Intel Xeon).", "Together these used 17 vCPU-minutes."]}}